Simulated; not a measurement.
{"formula": "Mn3SnN", "space_group": "Pm-3m", "property": "pair of antisites", "of": {"defect": "Mn and Sn on each other's sites", "charge": 0}, "method": {"name": "r²SCAN supercell, relaxed in a fixed cell", "program": "dft", "known_error": "It wasn't checked against measurement; in our tests larger cells changed it by up to 0.52 eV, and may change it by more where the two atoms aren't neighbours or leave their sites."}, "notes": ["Two nearby atoms of unlike elements, from among Mn and Sn, were exchanged in an antiferromagnetic supercell of 60 atoms that repeats every 10.0 Å, and all atoms were relaxed in the fixed cell.", "The values leave out spin–orbit coupling.", "The remaining notes are on the crystal's structure and ground state.", "A non-collinear magnetic order, of which none was calculated, may be lower.", "r²SCAN can give a metal moments that are too large, or that the real one lacks, and can choose the wrong order.", "r²SCAN's large moments on Mn made several metals' volumes over 5% too large in our tests."], "caution": "The crystal's structure or ground state is in some doubt; see the notes after the results.", "values": {"energy_to_exchange_two_nearby_atoms_eV": 3.17}, "structure": {"cell": {"a": 4.087}, "sites": [["Mn", "3c", 0, 0.5, 0.5], ["Sn", "1a", 0, 0, 0], ["N", "1b", 0.5, 0.5, 0.5]], "relaxed_in": "r²SCAN", "starting_structure": "a calculated one from the Materials Project"}, "ground_state": {"method": "r²SCAN", "program": "dft", "energy_above_hull_meV_per_atom": 0, "magnetic_order": "antiferromagnetic", "kind_of_order_is_decided_in_this_method": false}, "notes_on_the_results": {"notes": ["The cheapest pair is Mn–Sn (2.85 Å), whose exchange takes 3.17 eV.", "The mean distance to the atoms that were nearest to each site goes from 2.04 to 2.36 Å with Sn on Mn's site (2 N) and from 2.89 to 2.86 Å with Mn on Sn's site (1 Sn and 11 Mn, which end at 2.71 to 3.04 Å).", "The exchanged atoms' moments: Mn +3.9 μB, against +3.2 on its own site. Each is counted in a sphere whose size follows the atom's shortest bond, so part of a change can come from that. It has a net moment of 1.59 μB.", "A learned potential (PET-OMat) gave DFT its first guesses, and found no other low minimum by pushing the atoms around this pair, leaving aside any in which it goes back. Also relaxed: Mn–Sn (2.93 Å), 0.06 eV higher.", "The remaining notes are on the crystal's structure and ground state.", "The magnetic order is undecided, since the lowest states are too close to rank with confidence.", "In its magnetic order, a distortion strains the crystal by up to 2.7%, which is averaged out in the structure that is given."]}, "run_times": {"this_property": ["The learned potential PET-OMat, relaxations of a supercell with an antisite pair (60 atoms, 2 defect positions): 44 s on 16 vCPUs (AMD EPYC).", "r²SCAN relaxation in a fixed cell, 4 runs (60 atoms, 3×3×3 k-mesh, spin-polarised, 5 steps): 3.2 to 4.2 min each on 16 vCPUs (Intel Xeon), summing to 15 min.", "r²SCAN single point, 5 runs (spin-polarised): from 2.7 min (60 atoms, 3×3×3 k-mesh) to 25 min (60 atoms, 210 k-points) on 16 vCPUs (Intel Xeon), summing to 45 min.", "r²SCAN single point (10 atoms, 162 k-points, spin-polarised): 25 s on 4 vCPUs (Intel Xeon).", "Together these used 16 vCPU-hours.", "Its runs, timed or not, include those on the perfect crystal."]}}